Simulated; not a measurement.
{"formula": "MgGa2Te4", "space_group": "I-42m", "property": "refractive index and optical absorption", "method": {"name": "r²SCAN+rVV10 by independent particles, moved to HSE06's gap, without excitons, local fields, phonons or spin–orbit coupling", "program": "dft", "known_error": "In our tests on 54 crystals with direct gaps over 1.2 eV, it missed the refractive index measured below the gap by 3% on average, while Abbe numbers were about a quarter too high, and absorption near the edge was often only half the measured."}, "notes": ["If p, d or f levels of Te form a band edge, spin–orbit coupling mixes them, which can shrink the spread between polarisations.", "The onsets share the error of HSE06's gap. In our tests on 150 semiconductors to which it gave 1 to 4 eV, HSE06 missed the measured gap by 0.3 eV on average, and was up to about 1 eV too narrow in ionic ones.", "The remaining notes are on the crystal's structure and ground state.", "Without spin–orbit coupling, a narrow gap in r²SCAN+rVV10 of a compound of Sb, Te, Hg or Tl can be too wide as well as too narrow.", "With spin–orbit coupling a gap in r²SCAN+rVV10 is usually too narrow, so it needn't be nearer the real one than the gap without."], "caution": "Some of these results are doubtful; see the notes after them.", "structure": {"cell": {"a": 5.957, "c": 12.484}, "sites": [["Mg", "2a", 0, 0, 0], ["Ga", "4d", 0, 0.5, 0.25], ["Te", "8i", 0.2255, 0.2255, 0.3773]], "relaxed_in": "r²SCAN+rVV10", "starting_structure": "a calculated one from the Alexandria database"}, "values": {"refractive_index_at_long_wavelengths": 2.82, "electronic_permittivity": 7.97, "refractive_index_at_589_nm": 3.21, "refractive_index_at_589_nm_by_polarisation": {"across c": 3.21, "along c": 3.23}, "birefringence_at_long_wavelengths": 0.008, "birefringence_at_589_nm": 0.021, "abbe_number": null, "onset_of_direct_absorption_at_1_per_μm_eV": 1.5, "onset_above_band_gap_eV": 0.13, "onset_of_direct_absorption_at_10_per_μm_eV": 2.37, "direct_absorption_at_589_nm_per_μm": 5.2, "efficiency_of_an_ideal_solar_cell_0.5_μm_thick_by_direct_absorption_percent": 28.6}, "ground_state": {"method": "r²SCAN+rVV10", "program": "dft", "energy_above_hull_meV_per_atom": 19, "magnetic_order": "none"}, "notes_on_the_results": {"notes": ["Every transition is moved up by 0.40 eV, which makes the least direct gap 1.37 eV, as in HSE06. That is also its band gap.", "The transition across r²SCAN+rVV10's least direct gap, at Γ, is allowed: its Kane energy 2|p|²/m is 2.60 eV, as a mean over polarisations (3.9 across c and 0.00 along c). That is summed over the 2 transitions within about 0.03 eV of the lowest.", "Some polarisation reaches 1 per μm at 1.42 eV, and at 1.71 eV all of them do, a spread of 0.28 eV. By axis, it is first reached at 1.42 eV across c and 1.71 eV along c.", "Up to 8 eV, the mean ε₂, smoothed by 0.1 eV, has peaks of 12 at 4.3 eV and 13 at 5.2 eV.", "Light of 589 nm lies above the direct gap, so the index there is the real part of a complex one, which we haven't tested and which can change fast with the wavelength. The mean index rises by 0.0758 from 656 to 486 nm, for an Abbe number of 29.2, which doesn't count, since the crystal absorbs at or near those wavelengths.", "Sunlight (AM1.5G) offers 34.1 mA/cm² above the band gap of 1.37 eV, of which a film 500 nm thick on a mirror, with no reflection at its front, absorbs 29.1. With only the radiative loss of a perfect absorber with that gap, a film's efficiency would be 28.6%.", "Spin–orbit coupling, which is left out, narrows the least direct gap by 0.29 eV, and may move the onsets by as much. The absorption at 589 nm could then be much stronger.", "The remaining notes are on the crystal's structure and ground state.", "The crystal lies 19 meV per atom above another structure of this formula, one built by analogy with a form of ZnGa₂Te₄, in space group I-4."]}, "run_times": {"this_property": ["HSE06 single point with band energies (7 atoms, 75 k-points, bands at 3 k-points): 19 s on 16 vCPUs (AMD EPYC).", "r²SCAN+rVV10 single point with independent-particle optics (7 atoms, 147 k-points, 89 bands, k·p interpolation between the k-points): 43 s on 4 vCPUs (AMD EPYC).", "r²SCAN+rVV10 single point with independent-particle optics (7 atoms, 147 k-points, 1 k-point for the optics, 12 empty bands): 29 s on 4 vCPUs (AMD EPYC).", "Together these used 9.9 vCPU-minutes."]}}